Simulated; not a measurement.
{"formula": "K4AgAt3", "space_group": "Cmmm", "property": "spin–orbit splittings at the band edges", "method": {"name": "r²SCAN with spin–orbit coupling", "program": "dft", "known_error": "In our tests on 11 semiconductors with no atom heavier than tellurium, r²SCAN's split-off energies were typically 5% under the measured ones (in Carrier and Wei, arXiv:cond-mat/0403409), while its gaps are usually too narrow, and its spin splittings have had only one test against measurement (Sakano et al., arXiv:1205.3005)."}, "notes": ["The bands, and so the gap, were made self-consistent with spin–orbit coupling, with no atom moved.", "The crystal has an inversion, which with time reversal keeps every level twofold, so no band's spins are split.", "Coordinates of k are in the reciprocal axes of the conventional cell.", "The remaining notes are on the crystal's structure and ground state.", "Nearly all the compounds of At from which the hull is built are copies of like elements' compounds, so a missing competing phase is likelier than usual.", "Spin–orbit coupling, left out unless a result names it, is strong in At. In our r²SCAN tests it raised four astatides' formation energies by 0.2 eV per At atom, lowered KAtF₄'s by as much, and narrowed the astatides' gaps by up to 0.9 eV.", "The gap in r²SCAN+rVV10 is typically 20 to 30% too narrow, by our tests."], "values": {"r²SCAN_gap_without_the_coupling_eV": 2.13, "r²SCAN_gap_with_the_coupling_eV": 2.1, "valence_top_at": "zone-boundary point k = (0, 0, 0.5)", "conduction_bottom_at": "zone-boundary point k = (0, 0, 0.5)", "valence_spin_splitting_meV": 0, "valence_spin_splitting_coefficient_α_eV_Å": 0, "conduction_spin_splitting_meV": 0, "conduction_spin_splitting_coefficient_α_eV_Å": 0}, "structure": {"cell": {"a": 10.077, "b": 14.23, "c": 5.021}, "sites": [["K", "4g", 0.2564, 0, 0], ["K", "4j", 0, 0.2534, 0.5], ["Ag", "2c", 0.5, 0, 0.5], ["At", "2d", 0, 0, 0.5], ["At", "4e", 0.25, 0.25, 0]], "relaxed_in": "r²SCAN+rVV10", "starting_structure": "a guess, made by putting other elements into a known structure and scaling its cell"}, "ground_state": {"method": "r²SCAN+rVV10", "program": "dft", "energy_above_hull_meV_per_atom": 83, "magnetic_order": "none"}, "notes_on_the_results": {"notes": ["Without the coupling, neither edge is a threefold level that lies clear of the other bands, so no split-off energy is given."]}, "run_times": {"this_property": ["r²SCAN single point, 2 runs (8 atoms): 14 s (32 k-points) and 28 s (120 k-points) on 4 vCPUs (Intel Xeon).", "r²SCAN single point with band energies, 2 runs (8 atoms, 32 k-points): 16 s (bands at 4 k-points) and 38 s (bands at 34 k-points) on 4 vCPUs (Intel Xeon).", "r²SCAN+SOC single point with band energies (8 atoms, 32 k-points, with a search for the band edges over many further k-points): 5.2 min on 16 vCPUs (Intel Xeon).", "Together these used 89 vCPU-minutes."]}}